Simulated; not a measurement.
{"formula": "InI", "space_group": "Cmcm", "property": "relaxed structure and ground state", "method": {"name": "optB88-vdW", "program": "VASP 6.6.1", "in_general": "The crystal is relaxed with density functional theory in VASP, a plane-wave PAW code, using optB88-vdW, a nonlocal van der Waals functional, with spin. DFT starts from a learned potential's guess (PET-MAD or PET-OMat) where that lies near the starting structure, and from the starting structure too where the guess goes far. A few collinear magnetic orders are tried wherever a moment survives, and the relaxation keeps the starting symmetry unless such an order lowers it. All this is at 0 K, for perfectly ordered crystals, without zero-point energy, spin–orbit coupling or a Hubbard U. VASP gives the energies, forces and stresses, and our own optimiser moves the atoms and the cell, with the stress corrected for the finite cutoff.", "caveats": ["Spin–orbit coupling, which is left out, may narrow this gap. In our tests on 207 iodides, pooled over methods from PBE and r²SCAN to hybrids and G₀W₀, it took 0.2 eV off the gap in the median, and up to 0.5."]}, "values": {"volume_Å3_per_atom": 37.98, "density_g_per_cm3": 5.28, "formation_energy_eV_per_atom": -0.538, "band_gap_eV": 1.38, "least_direct_gap_eV": 1.38, "magnetic_order": "none"}, "structure": {"cell": {"a": 4.81, "b": 12.916, "c": 4.892}, "sites": [["In", "4c", 0, 0.1033, 0.25], ["I", "4c", 0, 0.3562, 0.25]], "relaxed_in": "optB88-vdW", "starting_structure": "a measured one from the Crystallography Open Database", "before_relaxation": {"space_group": "Cmcm", "cell": {"a": 4.763, "b": 12.781, "c": 4.909}, "sites": [["In", "4c", 0, 0.1014, 0.25], ["I", "4c", 0, 0.3557, 0.25]]}}, "measured": ["Measured at an unlisted temperature: a = 4.763 Å, b = 12.781 Å and c = 4.909 Å (Meyer and Staffel, Zeitschrift für anorganische und allgemeine Chemie 574, 114, 1989; COD 1541230). The relaxed volume is 1.7% larger. In the measured cell, the relaxed fractional coordinates put every atom within 0.03 Å of its measured place."], "notes_on_the_results": {"notes": ["Relaxed InI: space group Cmcm, 4 atoms in the primitive cell, 37.98 Å³ per atom, 5.28 g/cm³", "Neighbours: In has 5 I (1 at 3.27 and 4 at 3.47 Å) and 2 In at 3.62 Å [2 more I at 4.00 Å]. I has 5 In (1 at 3.27 and 4 at 3.47 Å).", "Formation energy: −0.538 eV per atom, from tetragonal In (space group I4/mmm) and solid I₂ (space group Cmce).", "Magnetism: no moments survive from a start with parallel spins.", "Band gap (optB88-vdW): 1.38 eV, direct, at a point near k = (0, 1, 0.34). Spin–orbit coupling, which is left out, may narrow this gap. In our tests on 207 iodides, pooled over methods from PBE and r²SCAN to hybrids and G₀W₀, it took 0.2 eV off the gap in the median, and up to 0.5. Here k is in the reciprocal axes of the conventional cell."]}, "run_times": {"this_calculation": ["VASP, optB88-vdW single point (4 atoms, 36 k-points, spin-polarised, light settings): 30 s on 16 vCPUs (AMD EPYC).", "The learned potential PET-OMat, finite-difference Hessian to precondition DFT's relaxation, 2 runs (4 atoms): 8 to 9 s each on 4 vCPUs (Intel Xeon).", "VASP, optB88-vdW relaxation, 2 runs (4 atoms): 86 s (36 k-points, 5 steps) and 1.9 min (144 k-points, 4 steps) on 16 vCPUs (AMD EPYC).", "VASP, optB88-vdW single point with band energies (4 atoms, 75 k-points, bands at 145 k-points): 60 s on 16 vCPUs (AMD EPYC).", "Together these used 79 vCPU-minutes."]}}